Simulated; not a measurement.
{"formula": "LiZn2InS4", "space_group": "I-42m", "property": "spin–orbit splittings at the band edges", "method": {"name": "r²SCAN with spin–orbit coupling", "program": "dft", "known_error": "In our tests on 11 semiconductors with no atom heavier than tellurium, r²SCAN's split-off energies were typically 5% under the measured ones (in Carrier and Wei, arXiv:cond-mat/0403409), while its gaps are usually too narrow, and its spin splittings have had only one test against measurement (Sakano et al., arXiv:1205.3005)."}, "notes": ["The bands, and so the gap, were made self-consistent with spin–orbit coupling, with no atom moved.", "The remaining notes are on the crystal's structure and ground state.", "The gap in r²SCAN is typically 20 to 30% too narrow, by our tests."], "values": {"r²SCAN_gap_without_the_coupling_eV": 2.62, "r²SCAN_gap_with_the_coupling_eV": 2.6, "valence_top_at": "Γ", "conduction_bottom_at": "Γ", "valence_split_off_energy_eV": 0.066, "valence_spin_splitting_meV": 0, "valence_spin_splitting_coefficient_α_eV_Å": "under 0.05", "conduction_spin_splitting_meV": 0, "conduction_spin_splitting_coefficient_α_eV_Å": "under 0.05"}, "structure": {"cell": {"a": 5.501, "c": 11.097}, "sites": [["Li", "2a", 0, 0, 0], ["Zn", "4d", 0, 0.5, 0.25], ["In", "2b", 0, 0, 0.5], ["S", "8i", 0.244, 0.244, 0.1316]], "relaxed_in": "r²SCAN", "starting_structure": "a calculated one, made by putting other elements into a structure from the Materials Project or the Crystallography Open Database and relaxing it with the learned potential PET-OMat"}, "ground_state": {"method": "r²SCAN", "program": "dft", "energy_above_hull_meV_per_atom": 9, "magnetic_order": "none"}, "notes_on_the_results": {"notes": ["Without the coupling, the valence edge at Γ has three levels within 8.4 meV. With it, the second pair of levels there lies 6.1 meV lower than the first, and the third 69 meV lower. That fits one threefold level which the crystal field has split, with a split-off energy of 66 meV, though the levels' orbitals weren't examined.", "Without the coupling, the conduction edge isn't a threefold level that lies clear of the other bands, so it gets no split-off energy.", "Spins at the valence edge: the band's two branches lie within 1 meV of each other. Near Γ they have no splitting that is linear in k, or one with a coefficient under 0.05 eV Å. The fit gives about 0.009, which is too small to be resolved here.", "Spins at the conduction edge: the band's two branches lie within 1 meV of each other. Near Γ they have no splitting that is linear in k, or one with a coefficient under 0.05 eV Å."]}, "run_times": {"this_property": ["r²SCAN+SOC single point with band energies (8 atoms, 75 k-points, with a search for the band edges over many further k-points): 20 s on 16 vCPUs (Intel Xeon)."]}}